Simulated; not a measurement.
{"material": "amorphous Ge₃₃As₂₅Te₄₂", "family": "selector and phase-change alloys", "design": {"base": "Te", "second": "As", "second_percent": 25, "third": "Ge", "third_percent": 33, "fourth": null, "fourth_percent": 0}, "nominal_atomic_percent": {"As": 25.0, "Ge": 33.0, "Te": 42.0}, "method": "One cell of this glass, which learned potentials quenched from the melt and DFT then relaxed. One cell's values scatter about the glass's. The melts were cooled under a load, which was chosen to bring six trial glasses near their measured densities. So fast a quench leaves more disorder than a real glass has, and the composition may really crystallise or unmix. VASP then calculated the cells in r²SCAN+rVV10 at one k-point, without spin. A cell counts as relaxed if no force is over 0.15 eV/Å. A learned potential proposes how the ions follow a strain or a field, and directions in which it slides are pinned. That can leave one cell's modulus a fifth too high. The moduli are Voigt's averages, an upper bound. Neighbours are counted within 0.4 Å of the sum of their covalent radii but not across four-membered rings, and their means are over the atoms. The mean bond length averages each kind of bond's median. The formation energy is from the elements' crystals and molecules, whose runs had their own cutoff and k-meshes, with no correction. The electrons' responses are plain r²SCAN's. The spectrum is of independent electrons on a finer mesh, with the empty bands raised by HSE06's shift. Tauc's line is fitted where α is 100,000 to 400,000 per cm. The index is at 1550 nm, from that spectrum alone. The index leaves out the defects' absorption, below the Tauc gap or under 0.25 eV in r²SCAN. A nearly gapless cell's index can be a fifth from the others'.", "check_against_measurements": {"summary": "Against measurements on chalcogenide films and glasses, this method's mean error, and its root-mean-square error in a change, were: density 3% low and 4% (32 cases, and 1 with no value); Young's modulus 14% low and 20% (32 cases); index 7% high and 11% (18 cases); dielectric constant κ 4% high and 24% (8 cases, and 2 with no value); Tauc gap 22% low and 29% (27 cases). Over amorphous materials of all sorts, they were 1% high and 2% for 50 bond lengths, and 1% high and 13% for 53 coordination numbers. Between like materials the Tauc gap did no better than predicting no change. There were too few cases to judge dielectric constant κ. No formation energy or thermal conductivity was compared.", "properties": {"density": {"bar": "met", "least_change_taken_as_resolved": "10%"}, "Young's modulus": {"bar": "missed, with an error in a change of 20%, against a bar of 13% and 44% for predicting no change", "least_change_taken_as_resolved": "22%"}, "refractive index": {"bar": "missed, with an error in a change of 11%, against a bar of 3.5% and 22% for predicting no change", "least_change_taken_as_resolved": "13%"}, "mean bond length": {"bar": "missed, with an error in a change of 2.7% among films, against a bar of 2% and 22% for predicting no change", "least_change_taken_as_resolved": "4%"}, "mean coordination number": {"bar": "missed, with an error in a change of 13% (15% among films), against a bar of 10% and 69% for predicting no change", "least_change_taken_as_resolved": "17%"}}, "failed": {"Tauc gap, between like materials": "an error in a change of 29%, against a bar of 9% and 24% for predicting no change"}}, "atoms_in_the_cell": {"As": 24, "Ge": 32, "Te": 41}, "density_g_per_cm3": 5.357, "youngs_modulus_gpa": 31.324, "mean_coordination": 3.01, "mean_bond_length_angstrom": 2.627, "formation_energy_ev_per_atom": 0.076, "bulk_modulus_gpa": 23.625, "shear_modulus_gpa": 12.245, "failures": [], "structure_from_the_learned_potential": {"cubic_cell_side_angstrom": 14.287, "positions_angstrom": {"As": [[12.546, 13.56, 3.089], [8.959, 5.327, 10.152], [8.113, 8.7, 7.836], [4.51, 0.964, 6.282], [9.109, 4.683, 0.899], [8.311, 11.133, 5.155], [2.666, 10.696, 2.486], [7.063, 7.437, 5.983], [9.823, 7.413, 9.214], [13.452, 8.309, 12.076], [6.163, 11.675, 6.41], [10.178, 13.081, 2.56], [5.104, 12.971, 0.947], [3.657, 6.648, 3.463], [1.356, 3.631, 5.274], [1.11, 12.057, 13.451], [0.507, 5.88, 6.076], [9.896, 10.09, 6.717], [0.79, 5.702, 13.173], [13.542, 6.967, 9.944], [12.285, 1.09, 4.766], [13.836, 2.803, 3.762], [12.387, 4.812, 4.048], [2.382, 10.061, 0.096]], "Ge": [[11.913, 1.833, 9.866], [13.387, 1.526, 13.148], [12.015, 11.704, 13.404], [9.034, 0.32, 4.214], [8.539, 3.074, 12.374], [2.763, 1.305, 8.014], [0.278, 11.522, 9.289], [9.944, 12.181, 8.067], [3.797, 0.57, 14.074], [6.66, 10.56, 8.635], [8.727, 5.569, 5.964], [0.618, 2.258, 7.185], [4.248, 9.061, 3.462], [1.722, 7.278, 9.689], [1.294, 12.984, 5.794], [10.152, 0.427, 0.691], [13.771, 0.207, 6.434], [9.632, 9.089, 11.899], [5.216, 4.682, 0.761], [11.16, 8.815, 1.114], [1.515, 2.988, 11.015], [0.769, 9.415, 3.385], [4.29, 11.349, 13.584], [9.335, 2.098, 8.641], [6.464, 2.649, 3.477], [1.227, 6.999, 3.942], [8.026, 8.894, 4.191], [5.082, 9.378, 10.251], [0.145, 10.848, 5.271], [14.046, 4.857, 11.107], [7.268, 6.586, 11.619], [10.523, 3.891, 2.693]], "Te": [[1.36, 14.058, 0.833], [2.688, 6.173, 7.507], [11.974, 10.314, 10.991], [10.358, 7.869, 3.428], [2.793, 0.238, 4.316], [10.864, 14.014, 12.537], [2.453, 9.731, 10.34], [0.16, 0.734, 10.689], [7.635, 1.315, 10.514], [12.406, 13.302, 8.453], [3.528, 6.687, 0.837], [2.943, 6.06, 11.696], [7.14, 5.455, 2.378], [11.367, 7.101, 13.31], [14.135, 9.552, 7.455], [6.121, 9.733, 12.616], [12.012, 11.643, 4.836], [13.859, 5.955, 2.185], [4.278, 9.8, 6.008], [5.101, 3.419, 5.727], [11.972, 2.146, 1.353], [2.517, 12.855, 8.094], [9.243, 2.961, 4.79], [6.57, 14.142, 3.655], [8.455, 11.684, 10.233], [4.106, 2.602, 1.922], [10.948, 6.524, 7.035], [8.577, 14.16, 6.952], [7.083, 13.409, 13.597], [1.451, 3.199, 13.676], [3.067, 12.805, 11.758], [13.475, 10.059, 1.383], [9.572, 10.617, 14.284], [3.906, 2.338, 10.079], [5.555, 6.925, 9.544], [12.971, 3.642, 8.15], [7.58, 4.328, 8.081], [11.916, 3.647, 12.003], [7.872, 1.687, 0.392], [6.025, 4.229, 12.543], [6.468, 9.381, 2.168]]}}, "structure_relaxed_by_dft": {"cubic_cell_side_angstrom": 14.259, "positions_angstrom": {"As": [[12.502, 13.566, 3.069], [8.884, 5.314, 10.251], [8.108, 8.693, 7.855], [4.579, 0.905, 6.27], [9.105, 4.719, 0.783], [8.318, 11.058, 5.139], [2.734, 10.713, 2.525], [6.985, 7.361, 6.094], [9.751, 7.444, 9.399], [13.32, 8.199, 11.931], [6.178, 11.68, 6.369], [10.132, 13.043, 2.472], [5.189, 12.994, 0.983], [3.663, 6.642, 3.467], [1.389, 3.631, 5.222], [1.02, 11.927, 13.601], [0.569, 5.872, 6.068], [9.897, 10.036, 6.713], [0.756, 5.733, 13.089], [13.561, 6.935, 9.775], [12.189, 1.094, 4.807], [13.738, 2.827, 3.791], [12.36, 4.884, 4.02], [2.447, 10.003, 0.164]], "Ge": [[11.894, 1.747, 9.738], [13.381, 1.429, 13.136], [11.794, 11.474, 13.496], [9.092, 0.481, 4.083], [8.539, 3.095, 12.35], [2.805, 1.264, 7.984], [0.286, 11.493, 9.291], [9.902, 12.201, 8.016], [3.708, 0.573, 14.127], [6.629, 10.564, 8.6], [8.85, 5.652, 6.09], [0.682, 2.232, 7.136], [4.274, 9.061, 3.468], [1.76, 7.334, 9.596], [1.336, 12.913, 5.757], [10.127, 0.488, 0.668], [13.786, 0.186, 6.356], [9.542, 9.006, 11.864], [5.193, 4.687, 0.774], [11.278, 8.394, 1.122], [1.5, 2.937, 10.965], [0.792, 9.434, 3.306], [4.299, 11.393, 13.588], [9.364, 2.103, 8.622], [6.426, 2.699, 3.415], [1.234, 7.02, 3.91], [7.912, 8.809, 4.257], [5.022, 9.427, 10.22], [0.176, 10.791, 5.252], [14.012, 4.825, 11.012], [7.196, 6.564, 11.728], [10.506, 3.986, 2.602]], "Te": [[1.306, 13.923, 1.005], [2.797, 6.169, 7.442], [11.849, 10.285, 10.934], [10.128, 7.693, 3.541], [2.852, 0.215, 4.303], [10.874, 13.872, 12.55], [2.394, 9.802, 10.447], [0.19, 0.658, 10.681], [7.743, 1.237, 10.522], [12.381, 13.267, 8.395], [3.539, 6.735, 0.84], [2.941, 6.1, 11.65], [7.174, 5.643, 2.24], [11.179, 6.897, 12.758], [14.086, 9.533, 7.461], [6.195, 9.957, 12.515], [12.015, 11.616, 4.792], [13.889, 5.906, 2.143], [4.338, 9.758, 6.027], [5.099, 3.385, 5.731], [11.983, 2.181, 1.317], [2.525, 12.771, 8.09], [9.194, 3.217, 4.769], [6.546, 14.193, 3.697], [8.4, 11.75, 10.186], [4.022, 2.604, 1.947], [11.003, 6.53, 7.319], [8.604, 14.224, 6.853], [7.013, 13.481, 13.465], [1.41, 3.209, 13.623], [2.972, 12.816, 11.813], [13.453, 10.232, 1.345], [9.499, 10.279, 0.115], [3.897, 2.299, 10.091], [5.551, 6.931, 9.619], [12.969, 3.591, 8.079], [7.588, 4.323, 8.124], [11.906, 3.484, 11.903], [7.826, 1.741, 0.392], [5.975, 4.205, 12.518], [6.472, 9.496, 2.202]]}}, "run_times": ["melt and quench on a learned NEP in LAMMPS, and an anneal on PET-MAD-S 1.6, 6 runs (97 to 103 atoms): 1,093 to 1,542 s each on 4 vCPUs (AMD EPYC).", "r²SCAN+rVV10 relaxation in VASP, 6 runs (97 to 103 atoms): 442 to 1,950 s each on 16 vCPUs (AMD EPYC, Intel Xeon).", "r²SCAN response to a field in VASP, 4 runs (97 to 103 atoms): 1,663 to 4,303 s each on 16 vCPUs (AMD EPYC, Intel Xeon).", "r²SCAN+rVV10 force constants in VASP, 4 runs (97 to 103 atoms): 444 to 889 s each on 16 vCPUs (AMD EPYC).", "r²SCAN+rVV10 elastic constants in VASP, 6 runs (97 to 103 atoms): 883 to 1,340 s each on 16 vCPUs (AMD EPYC).", "HSE06 levels in VASP, 4 runs (97 to 103 atoms): 172 to 274 s each on 16 vCPUs (AMD EPYC, Intel Xeon).", "r²SCAN optical spectrum in VASP, 4 runs (97 to 103 atoms): 497 to 1,051 s each on 16 vCPUs (AMD EPYC)."]}